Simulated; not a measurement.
{"formula": "RbLi2(BH4)3", "space_group": "P6_222", "property": "dielectric response", "method": {"name": "r²SCAN perturbation theory, at 0 K", "program": "dft", "known_error": "In our tests against measurements, in r²SCAN, electronic permittivities of main-group and closed-shell compounds were typically 4% too high (65 crystals)."}, "notes": ["The indices and the reflectance, at normal incidence, hold well below the gap and above the vibrations, and the polarisability is by Clausius and Mossotti's relation. A single permittivity is a mean over directions, and the single index and the reflectance follow from the mean electronic permittivity. The principal indices are listed lowest first, and the birefringence is their spread.", "Tensors have x along a and y in the plane of a and b, and a Born tensor is that of the atom at its site's listed position, with a row for each direction of the field. An element's sites are numbered in the structure's order.", "The listed frequencies are harmonic, at Γ and transverse, with each degenerate set given once, and a negative one is imaginary. Stability away from Γ wasn't calculated.", "The remaining notes are on the crystal's structure and ground state.", "The gap in r²SCAN is typically 20 to 30% too narrow, by our tests."], "structure": {"cell": {"a": 7.314, "c": 11.61}, "sites": [["Rb", "3c", 0.5, 0, 0], ["Li", "6i", 0.1345, 0.269, 0], ["B", "3b", 0, 0, 0.5], ["B", "6f", 0.5, 0, 0.2946], ["H", "12k", 0.0395, 0.1524, 0.7739], ["H", "12k", 0.0769, 0.4226, 0.3091], ["H", "12k", 0.1403, 0.507, 0.9011]], "relaxed_in": "r²SCAN", "starting_structure": "a calculated one from the Materials Cloud three-dimensional crystals database, as copied in the data set Massive Atomic Diversity"}, "values": {"static_permittivity": null, "electronic_permittivity": 2.4, "ionic_permittivity": null, "refractive_index": 1.55, "principal_refractive_indices": [1.548, 1.551, 1.551], "birefringence": 0.004, "reflectance_below_the_gap": 0.047, "electronic_polarisability_Å3_per_formula_unit": 13.6, "static_permittivity_tensor": null, "electronic_permittivity_tensor": [[2.41, 0, 0], [0, 2.41, 0], [0, 0, 2.39]], "born_charges_e": [{"site": "Rb", "mean": 1.22, "tensor": [[1.23, 0, 0], [0, 1.2, 0], [0, 0, 1.24]]}, {"site": "Li", "mean": 1.03, "tensor": [[0.96, 0, 0.09], [0, 1.13, 0], [0.07, 0, 0.99]]}, {"site": "B1", "mean": 0.06, "tensor": [[0.02, 0, 0], [0, 0.09, 0], [0, 0, 0.07]]}, {"site": "B2", "mean": 0.23, "tensor": [[0.27, 0, 0], [-0.01, 0.21, 0], [0, 0, 0.22]]}, {"site": "H1", "mean": -0.31, "tensor": [[-0.16, 0.05, -0.03], [0.06, -0.39, 0.18], [-0.05, 0.22, -0.38]]}, {"site": "H2", "mean": -0.33, "tensor": [[-0.39, 0.13, 0.18], [0.17, -0.34, -0.13], [0.16, -0.1, -0.26]]}, {"site": "H3", "mean": -0.31, "tensor": [[-0.44, 0.04, 0.18], [0.05, -0.19, 0.01], [0.17, 0.02, -0.29]]}], "infrared_active_frequencies_cm-1": [-198, -95, 36, 63, 104, 119, 123, 146, 166, 190, 206, 209, 222, 235, 239, 283, 312, 356, 382, 503, 511, 520, 1086, 1104, 1106, 1110, 1112, 1129, 1231, 1237, 1240, 1341, 2367, 2399, 2403, 2410, 2416, 2420, 2441, 2451, 2474], "permittivity_that_each_adds": null, "other_optical_frequencies_cm-1": [-276, -85, 29, 32, 51, 81, 92, 113, 145, 162, 199, 208, 208, 216, 217, 230, 236, 247, 287, 303, 304, 321, 325, 354, 381, 447, 452, 503, 513, 520, 1093, 1105, 1108, 1108, 1108, 1112, 1124, 1125, 1228, 1233, 1236, 1237, 1241, 1242, 1243, 1284, 1288, 1339, 1339, 1342, 2363, 2364, 2368, 2398, 2402, 2404, 2406, 2406, 2409, 2418, 2423, 2433, 2454, 2468, 2469], "highest_polar_longitudinal_frequency_cm-1": 2481}, "ground_state": {"method": "r²SCAN", "program": "dft", "energy_above_hull_meV_per_atom": 7, "magnetic_order": "none"}, "notes_on_the_results": {"notes": ["The static permittivity is too unsure to count as a result. A vibration at Γ is imaginary, at 276i cm⁻¹, so in r²SCAN the crystal would distort, unless zero-point motion or heat holds it. The ions' response holds only at a minimum. Moving the atoms along the vibration at 276i cm⁻¹ would lower the space group to P3_212. From the electrons and the real vibrations alone, the static permittivity would be 6.95 in the plane of a and b and 6.78 along c, with a mean of 6.90. That leaves out a polar vibration that came out imaginary or at zero, so a real crystal's value may be far higher for a field along that vibration's dipole.", "The lowest optical vibration's kinetic energy is 96% H, and the highest one's 91% H.", "By site, the lowest vibration's kinetic energy is 95% H1."]}, "run_times": {"this_property": ["r²SCAN DFPT Γ-point phonons, permittivity and Born charges with their ground state (54 atoms, 32 k-points, further k-points of its own for the field's response): 98 s on 16 vCPUs (AMD EPYC)."]}}